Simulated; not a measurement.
{"formula": "Ta6CN2", "space_group": "P-31m", "property": "surface energy and work function", "of": {"face": "(1 0 -1 1)", "terminations": ["Ta, with Ta at 0.56 Å, Ta at 1.13 Å and N at 1.40 Å beneath it as cut", "Ta, with N at 0.27 Å, Ta at 0.54 Å and C at 0.83 Å beneath it as cut"]}, "method": {"name": "r²SCAN on a slab", "program": "dft", "known_error": "In our r²SCAN tests, work functions were 0.2 eV too low on average and up to 0.7 (37 faces of 16 crystals), and five elements' mean surface energies within 21% of measurement; compounds' are untested."}, "notes": ["The surface stress is rough: in our test on one face of a metal, it went from 0.8 to 1.9 N/m with the mesh and the thickness.", "The cut breaks 47.3 Ta–Ta (3.01 to 3.08 Å), 11.1 Ta–N (2.16 Å) and 2.8 Ta–C (2.16 Å) bonds per nm², for the two new faces together.", "The slab's two sides differ, so its energy and stress are their means, and any pair of numbers is in the order of the terminations.", "The slab is bare and stoichiometric. A learned potential (PET-OMat) chose its cut and starting positions, from which r²SCAN relaxed it, with its middle held. A reconstruction may have been missed, and no other thickness was tried.", "The values leave out spin–orbit coupling."], "structure": {"cell": {"a": 5.318, "c": 4.937}, "sites": [["Ta", "6k", 0.3347, 0, 0.2477], ["C", "1a", 0, 0, 0], ["N", "2d", "1/3", "2/3", 0.5]], "relaxed_in": "r²SCAN", "starting_structure": "a calculated one, made by putting other elements into a structure from the Materials Project or the Crystallography Open Database and relaxing it with the learned potential PET-OMat", "slab": {"atoms": 36, "thickness_A": 13.5, "surface_cell": {"a": 5.32, "b": 7.26, "gamma": 68.5}}}, "values": {"mean_surface_energy_J_per_m2": 3.01, "work_function_eV": [3.79, 3.4], "mean_tensile_surface_stress_averaged_over_directions_N_per_m": 0.7, "outer_atoms_move_out_from_slab_middle_A": [{"Ta": -0.21}, {"Ta": -0.37}]}, "ground_state": {"method": "r²SCAN", "program": "dft", "energy_above_hull_meV_per_atom": 21, "magnetic_order": "none"}, "notes_on_the_results": {"notes": ["The remaining notes are on the crystal's structure and ground state.", "The crystal lies 21 meV per atom above another structure of this formula, one from our own calculations in space group P312."]}, "run_times": {"this_property": ["The learned potential PET-OMat, first guess at the structure, which DFT may not use (9 atoms): 13 s on 4 vCPUs (AMD EPYC).", "The learned potential PET-OMat, screening and relaxations of candidate slabs, 3 runs (at most 112 atoms): from 46 s (1 face) to 6.3 min (12 faces) on 16 vCPUs, summing to 8.1 min.", "r²SCAN relaxation in a fixed cell (27 atoms, 56 k-points, cell with vacuum, 6 steps): 2.4 min on 4 vCPUs (Intel Xeon Platinum 8488C).", "r²SCAN relaxation in a fixed cell (27 atoms, 49 k-points, cell with vacuum, 6 steps): 15 s on 16 vCPUs (AMD EPYC).", "r²SCAN relaxation in a fixed cell (54 atoms, 28 k-points, cell with vacuum, 6 steps): 4 s on one H100 GPU.", "r²SCAN single point, 4 runs: from 95 s (9 atoms, 1,815 k-points) to 4.3 min (27 atoms, 121 k-points, cell with vacuum) on 4 vCPUs (Intel Xeon), summing to 10 min.", "r²SCAN single point, 3 runs: from 6 s (9 atoms, 1,694 k-points) to 79 s (54 atoms, 66 k-points, cell with vacuum) on 16 vCPUs, summing to 1.7 min.", "r²SCAN relaxation in a fixed cell (36 atoms, 35 k-points, cell with vacuum, 7 steps): 77 s on 16 vCPUs (AMD EPYC).", "r²SCAN single point (36 atoms, 88 k-points, cell with vacuum): 89 s on 16 vCPUs (AMD EPYC).", "Together these used 4.3 vCPU-hours and 4 s of an H100.", "These runs were for 4 cuts of its faces together."]}}